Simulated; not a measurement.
{"material": "amorphous Ti₀.₉Sc₀.₁O₁.₉₅ on GaAs", "family": "amorphous insulators on silicon, germanium and other cubic channels", "design": {"channel": "GaAs", "host": "Ti", "guest": "Sc", "share": 0.1, "nitrogen": 0}, "what": "one cell of amorphous Ti₀.₉Sc₀.₁O₁.₉₅", "formula": "Sc4Ti32O70", "method": "Quenched from the melt with the learned potential PET-MAD, which also gave the vibrations, and relaxed with its cell in r²SCAN (our DFT code). The gap with vibrations is from one snapshot, so its difference from the gap at rest is noisy. A gap is at Γ. It passes over one filled level for every 20 anions, and up to as many empty ones that are spread over fewer than ten atoms. The number of empty levels that are passed over is 1 in r²SCAN, 0 in HSE06, and in dielectric-dependent PBE0 0 at rest and 2 in the snapshot. So those four gaps may not all end on the same level. With no empty level passed over in each, and the same filled ones, the gaps would be 3.25, 4.46, 4.94 and 4.58 eV. Our DFT code is version 0.2.0, and VASP is version 6.6.1, in our patched build r10. PET-MAD gives forces in two ways, as the gradient of its energy and by a quicker direct prediction, which needn't agree with it. This cell was quenched with the gradient, and the glasses in the method's own check against measurements with the direct forces. The optical permittivity is from r²SCAN in VASP.", "check_against_measurements": {"summary": "This method failed its check, against internal photoemission from one group on 12 channels and photoemission from seven groups on silicon. Between channels, a change in the insulator's conduction edge over the channel's valence edge was 0.68 eV off (root mean square), where 0.5 was allowed and predicting no change gives 0.70. A change of insulator was 0.69 eV off for electrons, against 0.64, and 0.87 for holes, against 0.92. Without silica, both were about twice as far off as predicting no change. Against internal photoemission, the conduction edges of insulators other than silica lay 0.5 eV too low on silicon, on average, and 0.5 eV too high on germanium. Barriers for holes were 0.7 eV too high on average, and Al₂O₃'s and HfO₂'s on silicon 0.9 to 2.3 eV too high. Nine of the alloy channels weren't compared, SiGe among them. The channel's gap, which the barrier for electrons subtracts, is unchecked, as are the density, the permittivity and the bonds.", "properties": {}}, "caveats": ["By our own rule, a cell is partly crystallised if its cations' strongest Bragg peak is over half a perfect crystal's. Glassy ones have 0.15 to 0.4 of it, and some lie between.", "The hybrid's gaps of these glasses can miss those of real films by about 2 eV either way. Silica's is 9.9 eV against a measured 8.9 (Afanas'ev and Stesmans, 2000)."], "quench_ps": 13.8, "partly_crystallised": false, "density_g_cm3": 3.399, "optical_permittivity_zz": 4.551, "gap_ev": {"r2scan": 3.39, "hse06": 4.462, "dielectric_dependent_pbe0": 4.935, "dielectric_dependent_pbe0_with_vibrations": 4.883}, "cations": {"Sc": {"anions_around": 6.5, "median_bond_angstrom": 2.145}, "Ti": {"anions_around": 5.219, "median_bond_angstrom": 1.904}}, "largest_force_left_ev_angstrom": 0.053, "structure_from_learned_potential": {"lattice_angstrom": [[11.178, 0.0, 0.0], [0.0, 11.178, 0.0], [0.0, 0.0, 11.178]], "sites_fractional": [["O", 0.3811, 0.3222, 0.2405], ["O", 0.5507, 0.9894, 0.8121], ["O", 0.4262, 0.1276, 0.1097], ["O", 0.8601, 0.8179, 0.7605], ["O", 0.8997, 0.5581, 0.6465], ["O", 0.1456, 0.465, 0.5845], ["Ti", 0.6798, 0.564, 0.954], ["Ti", 0.0689, 0.6232, 0.2423], ["Ti", 0.6495, 0.8307, 0.5123], ["Ti", 0.0498, 0.5351, 0.6947], ["Ti", 0.4543, 0.0534, 0.9615], ["Ti", 0.1465, 0.0962, 0.6538], ["Ti", 0.6171, 0.0928, 0.4351], ["O", 0.991, 0.9787, 0.914], ["O", 0.5224, 0.9289, 0.0526], ["O", 0.4788, 0.437, 0.5273], ["Ti", 0.3267, 0.4538, 0.6046], ["O", 0.0276, 0.4969, 0.3421], ["O", 0.6419, 0.5805, 0.6202], ["Ti", 0.695, 0.2613, 0.2132], ["O", 0.6183, 0.7841, 0.1851], ["O", 0.5684, 0.7072, 0.4368], ["Ti", 0.4688, 0.367, 0.8562], ["Sc", 0.853, 0.0819, 0.9969], ["O", 0.9378, 0.3338, 0.4629], ["O", 0.3923, 0.3853, 0.0043], ["O", 0.0291, 0.9815, 0.667], ["O", 0.1645, 0.8496, 0.8651], ["O", 0.7612, 0.4309, 0.9286], ["Ti", 0.01, 0.8702, 0.7799], ["Ti", 0.4296, 0.9702, 0.6661], ["Ti", 0.7874, 0.2991, 0.8305], ["O", 0.7945, 0.7517, 0.5253], ["Ti", 0.7808, 0.6693, 0.6638], ["O", 0.5775, 0.0243, 0.2806], ["O", 0.7979, 0.8935, 0.2345], ["O", 0.3459, 0.6037, 0.6623], ["O", 0.5197, 0.4802, 0.3196], ["Ti", 0.7959, 0.2766, 0.5331], ["O", 0.6025, 0.3519, 0.1239], ["O", 0.2812, 0.6172, 0.8967], ["O", 0.733, 0.4147, 0.4755], ["O", 0.0555, 0.4303, 0.8196], ["Ti", 0.077, 0.2894, 0.9017], ["O", 0.1215, 0.2032, 0.5346], ["O", 0.3048, 0.0205, 0.924], ["O", 0.0962, 0.6967, 0.7186], ["Sc", 0.5145, 0.66, 0.7397], ["O", 0.537, 0.5161, 0.8543], ["O", 0.2832, 0.3618, 0.4516], ["Sc", 0.6888, 0.8521, 0.8486], ["O", 0.3593, 0.9147, 0.301], ["O", 0.3437, 0.7635, 0.0968], ["Ti", 0.1487, 0.9905, 0.9795], ["O", 0.55, 0.7471, 0.912], ["O", 0.1451, 0.9271, 0.1303], ["O", 0.0998, 0.5946, 0.0849], ["O", 0.8252, 0.3644, 0.2351], ["O", 0.7103, 0.1223, 0.1182], ["O", 0.749, 0.5856, 0.3352], ["Ti", 0.5924, 0.1542, 0.749], ["O", 0.3167, 0.5316, 0.1627], ["O", 0.7741, 0.6364, 0.0776], ["O", 0.0926, 0.2631, 0.2914], ["O", 0.2507, 0.1157, 0.2446], ["O", 0.7902, 0.1597, 0.3809], ["Ti", 0.4407, 0.3285, 0.3921], ["Ti", 0.234, 0.5228, 0.0284], ["Ti", 0.1119, 0.3326, 0.439], ["Ti", 0.4713, 0.4564, 0.1586], ["O", 0.6009, 0.2567, 0.35], ["O", 0.4342, 0.1508, 0.4168], ["Ti", 0.4062, 0.0682, 0.2753], ["Ti", 0.2517, 0.7278, 0.7857], ["O", 0.0209, 0.0196, 0.3622], ["Ti", 0.8634, 0.4535, 0.3581], ["O", 0.183, 0.7217, 0.3034], ["Ti", 0.0825, 0.1095, 0.234], ["O", 0.6237, 0.3179, 0.7702], ["O", 0.9375, 0.7093, 0.2451], ["O", 0.629, 0.8011, 0.6768], ["Ti", 0.5024, 0.7518, 0.0675], ["O", 0.7434, 0.1381, 0.8486], ["O", 0.1683, 0.3662, 0.0194], ["Ti", 0.6641, 0.9535, 0.1437], ["O", 0.6725, 0.1649, 0.5849], ["O", 0.453, 0.133, 0.6711], ["O", 0.353, 0.3705, 0.7421], ["O", 0.9269, 0.0886, 0.1741], ["O", 0.543, 0.5853, 0.0798], ["O", 0.753, 0.9284, 0.998], ["O", 0.4938, 0.199, 0.8941], ["Ti", 0.6082, 0.5498, 0.4512], ["O", 0.1408, 0.1801, 0.796], ["O", 0.8543, 0.3008, 0.683], ["O", 0.526, 0.9581, 0.531], ["Ti", 0.2553, 0.8318, 0.2129], ["Ti", 0.8647, 0.0178, 0.327], ["Sc", 0.2849, 0.2469, 0.1085], ["O", 0.9232, 0.2477, 0.935], ["O", 0.3862, 0.8126, 0.739], ["O", 0.1296, 0.145, 0.0452], ["O", 0.2725, 0.9989, 0.6299], ["O", 0.7317, 0.6569, 0.8312], ["O", 0.7338, 0.9624, 0.4459], ["Ti", 0.7745, 0.7077, 0.2171]]}, "structure_after_r2scan": {"lattice_angstrom": [[11.26, 0.085, -0.011], [0.085, 11.213, 0.021], [-0.011, 0.021, 10.956]], "sites_fractional": [["O", 0.3812, 0.3222, 0.2395], ["O", 0.5521, 0.9891, 0.8107], ["O", 0.4243, 0.1255, 0.1116], ["O", 0.8591, 0.8175, 0.7569], ["O", 0.9011, 0.558, 0.638], ["O", 0.1445, 0.467, 0.583], ["Ti", 0.6788, 0.5657, 0.9549], ["Ti", 0.0723, 0.6224, 0.245], ["Ti", 0.6459, 0.8302, 0.5072], ["Ti", 0.0485, 0.5367, 0.6943], ["Ti", 0.454, 0.053, 0.9612], ["Ti", 0.1436, 0.0946, 0.6526], ["Ti", 0.6192, 0.0929, 0.4378], ["O", 0.9912, 0.9779, 0.913], ["O", 0.5239, 0.9282, 0.0529], ["O", 0.4771, 0.4377, 0.5299], ["Ti", 0.3254, 0.4561, 0.6032], ["O", 0.0319, 0.4926, 0.3415], ["O", 0.6443, 0.5787, 0.6203], ["Ti", 0.6954, 0.264, 0.2107], ["O", 0.6195, 0.7857, 0.191], ["O", 0.5628, 0.7057, 0.4367], ["Ti", 0.4696, 0.3686, 0.8557], ["Sc", 0.8533, 0.0798, 0.9962], ["O", 0.9386, 0.3354, 0.4634], ["O", 0.3899, 0.387, 0.0041], ["O", 0.0289, 0.9789, 0.6622], ["O", 0.1654, 0.8528, 0.8599], ["O", 0.7601, 0.4318, 0.9299], ["Ti", 0.009, 0.8691, 0.7779], ["Ti", 0.4289, 0.9738, 0.6665], ["Ti", 0.7851, 0.2993, 0.8323], ["O", 0.7904, 0.7493, 0.5163], ["Ti", 0.782, 0.6695, 0.6604], ["O", 0.5761, 0.0235, 0.281], ["O", 0.8, 0.892, 0.236], ["O", 0.3437, 0.6067, 0.6604], ["O", 0.5208, 0.4758, 0.319], ["Ti", 0.7976, 0.2766, 0.5306], ["O", 0.6013, 0.3513, 0.1172], ["O", 0.2798, 0.6201, 0.8962], ["O", 0.7331, 0.4135, 0.4725], ["O", 0.0528, 0.4298, 0.8206], ["Ti", 0.0732, 0.2879, 0.9046], ["O", 0.1212, 0.2047, 0.5338], ["O", 0.3058, 0.0215, 0.9215], ["O", 0.0947, 0.6963, 0.7181], ["Sc", 0.5136, 0.6608, 0.7373], ["O", 0.5364, 0.5175, 0.8533], ["O", 0.2834, 0.3623, 0.4514], ["Sc", 0.6906, 0.8501, 0.8473], ["O", 0.3601, 0.9127, 0.3089], ["O", 0.3472, 0.7653, 0.0996], ["Ti", 0.15, 0.9909, 0.9763], ["O", 0.5538, 0.745, 0.912], ["O", 0.149, 0.927, 0.13], ["O", 0.0992, 0.595, 0.0841], ["O", 0.8258, 0.3652, 0.2336], ["O", 0.7125, 0.1211, 0.1219], ["O", 0.7463, 0.5843, 0.3346], ["Ti", 0.5928, 0.1551, 0.7497], ["O", 0.316, 0.5344, 0.1625], ["O", 0.7734, 0.6401, 0.0776], ["O", 0.0933, 0.2643, 0.288], ["O", 0.2509, 0.1139, 0.248], ["O", 0.7926, 0.1596, 0.3834], ["Ti", 0.4424, 0.328, 0.3937], ["Ti", 0.2328, 0.5213, 0.0265], ["Ti", 0.1126, 0.3362, 0.438], ["Ti", 0.4687, 0.4556, 0.1565], ["O", 0.6017, 0.2549, 0.3483], ["O", 0.4358, 0.1524, 0.4201], ["Ti", 0.4059, 0.0656, 0.2801], ["Ti", 0.2525, 0.7286, 0.7802], ["O", 0.0219, 0.0206, 0.3669], ["Ti", 0.8654, 0.4555, 0.3564], ["O", 0.1843, 0.7206, 0.3075], ["Ti", 0.0839, 0.1104, 0.2355], ["O", 0.6219, 0.3189, 0.7706], ["O", 0.9382, 0.7039, 0.251], ["O", 0.6298, 0.7989, 0.674], ["Ti", 0.5049, 0.7522, 0.0708], ["O", 0.7415, 0.1387, 0.8502], ["O", 0.1683, 0.365, 0.0202], ["Ti", 0.6645, 0.9527, 0.1457], ["O", 0.671, 0.168, 0.5861], ["O", 0.4515, 0.1344, 0.6724], ["O", 0.3504, 0.3724, 0.7432], ["O", 0.9295, 0.0852, 0.1742], ["O", 0.543, 0.5859, 0.083], ["O", 0.7537, 0.9289, 0.9976], ["O", 0.4933, 0.1998, 0.8958], ["Ti", 0.6082, 0.5491, 0.4507], ["O", 0.1356, 0.1756, 0.7982], ["O", 0.8544, 0.2992, 0.6846], ["O", 0.5264, 0.9601, 0.5302], ["Ti", 0.2576, 0.8311, 0.2181], ["Ti", 0.8675, 0.0184, 0.327], ["Sc", 0.2833, 0.2448, 0.1096], ["O", 0.9205, 0.247, 0.938], ["O", 0.3874, 0.813, 0.7383], ["O", 0.1282, 0.145, 0.0463], ["O", 0.2718, 0.0011, 0.6285], ["O", 0.7346, 0.6557, 0.8302], ["O", 0.7332, 0.9636, 0.4478], ["Ti", 0.7761, 0.7093, 0.2203]]}, "run_times": ["r²SCAN and HSE06 on the channel's crystal in our DFT code (8 atoms): 46 s on 16 vCPUs (Intel Xeon).", "melt and quench of the insulator on the channel with PET-MAD, 10 runs (230 atoms): 1,142 to 4,284 s each on 16 vCPUs (AMD EPYC).", "r²SCAN relaxation of the stack in our DFT code, 10 runs (230 atoms): 232 to 884 s each on 16 vCPUs (AMD EPYC, Intel Xeon).", "melt, quench and vibrations of the glass with PET-MAD, on its energy's gradient, 6 runs (106 atoms): 3,785 to 3,989 s each on 4 vCPUs (AMD EPYC).", "r²SCAN relaxation of the glass in our DFT code, 6 runs (106 atoms): 157 to 917 s each on 16 vCPUs (AMD EPYC, Intel Xeon).", "levels of the glass in our DFT code, once with HSE06 and twice with dielectric-dependent PBE0, 6 runs (106 atoms): 268 to 999 s each on 16 vCPUs (AMD EPYC, Intel Xeon)."]}